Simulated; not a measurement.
{"formula": "Cs2KWF6", "space_group": "R-3m", "property": "band gap", "method": {"name": "HSE06, without phonons or spin–orbit coupling", "program": "dft", "known_error": "In our one test on a magnet of a 4d or 5d metal HSE06's gap was about 2 eV wider than the measured one, and in 44 magnetic insulators of 3d metals it missed by 0.7 eV on average."}, "notes": ["The least direct gap is taken within one spin.", "Excitations within a partly filled d shell can absorb light far below this gap.", "Spin–orbit coupling, which is left out, may change this gap.", "An atomic sphere holds only a third to three quarters of a 4d or 5d ion's spin.", "Coordinates of k are in the reciprocal axes of the conventional cell.", "The remaining notes are on the crystal's structure and ground state.", "The gap in r²SCAN+U may be too narrow, but a U on Mo or W can also open a gap in a crystal that is really a metal.", "The magnetic orders were compared without spin–orbit coupling, which is strong on W, and can change which is lowest.", "r²SCAN+U can choose the wrong magnetic order, or give one to a crystal that really has none."], "caution": "The crystal's structure or ground state is in some doubt; see the notes after the results.", "values": {"band_gap_eV": 2.65, "gap_type": "indirect, but nearly direct", "valence_top_at": "zone-boundary point k = (0, 0.5, 1)", "conduction_bottom_at": "Γ", "least_direct_gap_eV": 2.68, "least_direct_gap_at": "Γ", "band_gap_with_spin_orbit_eV": null, "sizes_of_the_largest_moments_within_atomic_spheres_μB": {"W": 1.5}}, "structure": {"cell": {"a": 6.535, "c": 33.666}, "sites": [["Cs", "6c", 0, 0, 0.1306], ["Cs", "6c", 0, 0, 0.2813], ["K", "6c", 0, 0, 0.4056], ["W", "3a", 0, 0, 0], ["W", "3b", 0, 0, 0.5], ["F", "18h", 0.1452, 0.8548, 0.0374], ["F", "18h", 0.151, 0.849, 0.4645]], "relaxed_in": "r²SCAN+U (U = 3 eV on W)", "starting_structure": "a calculated one from the Alexandria database"}, "ground_state": {"method": "r²SCAN+U", "program": "dft", "energy_above_hull_meV_per_atom": 22, "band_gap_eV": 3.0, "band_gap_with_spin_orbit_eV": 2.94, "magnetic_order": "ferromagnetic", "kind_of_order_is_decided_in_this_method": false}, "notes_on_the_results": {"notes": ["Both edges belong to the majority spin.", "HSE06 with spin–orbit coupling isn't set up here for magnets. The change that the coupling makes in r²SCAN+U would leave a gap of 2.60 eV, but what it does to this partly filled shell there needn't hold in HSE06.", "The remaining notes are on the crystal's structure and ground state.", "The lowest calculated mixture of competing phases rests on the fitted energy of W, with which that metal's compounds are usually off by 0.1 eV for each of its atoms, and seldom by over 0.3. Alloys and other metal-rich compounds of W are left out in r²SCAN+U, and one of them might lower the mixture.", "The magnetic order is undecided, since the lowest states are too close to rank with confidence.", "The gap depends on the order: in r²SCAN+U and on the same k-points, another state, with opposed spins and no net moment, has a gap that is 0.12 eV wider."]}, "run_times": {"this_property": ["HSE06 single point with band energies (20 atoms, 25 k-points, bands at 3 k-points, spin-polarised): 83 s on 16 vCPUs (Intel Xeon).", "PBEsol+U single point (20 atoms, 16 k-points, spin-polarised): 13 s on 4 vCPUs (Intel Xeon).", "HSE06 single point (20 atoms, 25 k-points, spin-polarised): 37 s on 16 vCPUs (Intel Xeon).", "Together these used 33 vCPU-minutes."]}}